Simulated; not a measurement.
{"formula": "Sr2ScAsO6", "space_group": "Fm-3m", "property": "elastic stiffness", "method": {"name": "r²SCAN, from the stresses under strains of about 1% with the atoms relaxed, at 0 K", "program": "dft", "known_error": "In our tests of r²SCAN on semiconductors and insulators without moments, the bulk modulus was typically 6% from the measured one (167 crystals), and the shear modulus 4%, mostly too high (57)."}, "notes": ["The constants are the independent ones, in Voigt's notation.", "The first three moduli are a polycrystal's, as Hill's means of Reuss's and Voigt's bounds, and they give the sound speeds and the Debye temperature. The hydrostatic bulk modulus is a single crystal's, in the limit of zero pressure. The minimum conductivity is Cahill's estimate of what vibrations alone would carry in the same solid fully disordered, at high temperature, and isn't the crystal's.", "An elastically stable crystal can still have unstable vibrations.", "The remaining notes are on the crystal's structure and ground state.", "The gap in r²SCAN is typically 20 to 30% too narrow, by our tests."], "structure": {"cell": {"a": 7.811}, "sites": [["Sr", "8c", 0.25, 0.25, 0.25], ["Sc", "4a", 0, 0, 0], ["As", "4b", 0.5, 0.5, 0.5], ["O", "24e", 0.265, 0, 0]], "relaxed_in": "r²SCAN", "starting_structure": "a calculated one from the Alexandria database"}, "values": {"bulk_modulus_GPa": 172, "shear_modulus_GPa": 113, "young_modulus_GPa": 279, "poisson_ratio": 0.23, "elastically_stable": true, "elastic_constants_GPa": {"C11": 322, "C12": 97.9, "C44": 114}, "density_g_per_cm3": 5.45, "hydrostatic_bulk_modulus_GPa": 172, "bulk_modulus_bounds_GPa": [172, 172], "shear_modulus_bounds_GPa": [113, 113], "universal_anisotropy_index": 0.0, "bulk_over_shear_modulus": 1.52, "young_moduli_along_x_y_z_GPa": [276, 276, 276], "linear_compressibilities_along_x_y_z_per_TPa": [1.93, 1.93, 1.93], "longitudinal_sound_speed_km_per_s": 7.7, "transverse_sound_speed_km_per_s": 4.56, "mean_sound_speed_km_per_s": 5.05, "debye_temperature_K": 658, "minimum_lattice_thermal_conductivity_W_per_m_K": 1.8}, "ground_state": {"method": "r²SCAN", "program": "dft", "energy_above_hull_meV_per_atom": 28, "magnetic_order": "none"}, "run_times": {"this_property": ["r²SCAN relaxation in a fixed cell for the elastic constants, 2 runs (10 atoms, 6×6×6 k-mesh, 4 steps): 9 to 10 s each on 16 vCPUs (AMD EPYC)."]}}